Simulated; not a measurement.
{"formula": "SrRh2SnAs", "space_group": "P4/nmm", "property": "orbital make-up of the electronic states", "method": {"name": "r²SCAN, with Löwdin's projections of the states", "program": "our DFT code", "known_error": "In our tests on 61 crystals, our DFT code and VASP agreed within 0.05 eV on a centre and 1 point on a share nine times in ten, but another choice of orbitals often changes a share by 10 to 60% of itself, and typically moves a centre by 0.1 eV, or by 0.3 for an early metal's d and 0.7 for a metal's p."}, "notes": ["Our DFT code projects the states on free atoms' orbitals, made orthogonal by Löwdin's method, and our own script averages over energy, so counts and shares are approximate.", "A shell's centre is the mean energy of the middle 80% of its filled states, over all its element's atoms, and its marks are the means around their 10% and 90% points. Its count includes its share of the bonds, so a formally empty shell has one too.", "Energies are from the Fermi level, and states are counted down to −12 eV, or −17 for Sn 5s, Sn 5p, As 4s and As 4p. A shell may have gaps between its marks, so its centre is a mean and needn't be a level. Weight in a distant band can pull a mark far out, and the centre too.", "Densities of states are of both spins, and are converged to about 5%, except beside narrow peaks and in dips. Those at the Fermi level are averaged over about 0.1 eV, so beside a steep edge they take in its tail.", "The rest of the states lies in shells that aren't named, such as most elements' outer s, or in no orbital, as between the atoms. Most metals' empty p shells aren't projected on, so their neighbours' counts and shares take in part of that weight.", "The empty d shell of Sr is projected on for the shares, and not for the counts.", "The d shell of Sr is wide enough to take in part of the neighbours' states, so its weight at the Fermi level can be too high.", "These states are calculated without spin–orbit coupling, which would split Sn 5p."], "values": {"filled_shells": {"Rh 4d": {"electrons_per_atom": 8.5, "centre_eV": -2.59, "lower_mark_eV": -4.8, "upper_mark_eV": -1.1}, "Sn 5s": {"electrons_per_atom": 1.4, "centre_eV": -7.92, "lower_mark_eV": -10.2, "upper_mark_eV": -3.0}, "Sn 5p": {"electrons_per_atom": 2.8, "centre_eV": -3.38, "lower_mark_eV": null, "upper_mark_eV": -0.5}, "As 4s": {"electrons_per_atom": 1.6, "centre_eV": -11.98, "lower_mark_eV": -12.4, "upper_mark_eV": -8.0}, "As 4p": {"electrons_per_atom": 3.7, "centre_eV": -4.3, "lower_mark_eV": -5.6, "upper_mark_eV": -1.1}}, "states_at_the_fermi_level_per_eV_per_atom": 0.67, "mean_states_per_eV_per_atom_in_ranges_from_the_fermi_level": {"−1.5 to 0 eV": 0.55, "−0.3 to 0 eV": 0.7, "0 to 0.3 eV": 0.69, "0 to 1.5 eV": 0.49}, "shares_at_the_fermi_level_percent": {"Rh 4d": 48, "Sn 5p": 15, "As 4p": 15, "Sr 4d": 14, "Sn 5s": 1, "As 4s": 1, "the rest": 6}, "states_at_the_fermi_level_per_eV_per_atom_of_its_element": {"Sr 4d": 0.46, "Rh 4d": 0.81, "Sn 5s": 0.043, "Sn 5p": 0.5, "As 4s": 0.038, "As 4p": 0.49}}, "structure": {"origin_choice": 2, "cell": {"a": 4.32, "c": 10.751}, "sites": [["Sr", "2c", 0.25, 0.25, 0.2376], ["Rh", "2a", 0.75, 0.25, 0], ["Rh", "2c", 0.25, 0.25, 0.6487], ["Sn", "2b", 0.75, 0.25, 0.5], ["As", "2c", 0.25, 0.25, 0.877]], "relaxed_in": "r²SCAN", "starting_structure": "a calculated one from the Open Quantum Materials Database"}, "ground_state": {"method": "r²SCAN", "program": "our DFT code", "energy_above_hull_meV_per_atom": 23, "magnetic_order": "none"}, "notes_on_the_results": {"notes": ["Part of Sn 5p lies far down, among the s bands, which pull its lower mark down to −7.3 eV, so that isn't given as a value.", "Within 1.5 eV of the Fermi level the density of states, per eV and atom and averaged over about 0.1 eV, is highest (0.77) at the lower end of that range. Within 1.5 eV of the Fermi level it is lowest (0.29) at the upper end of that range."]}, "run_times": {"this_property": ["Our DFT code, r²SCAN single point with density of states, 2 runs (10 atoms, 256 k-points, 1,350-point k-mesh for the density of states): 13 to 19 s each on 16 vCPUs (AMD EPYC).", "Of these, the runs added for the analysis of the shells (methods run: r²SCAN) used 3.5 vCPU-minutes.", "Of these, the runs added for the analysis of the Fermi level (methods run: r²SCAN) used 5.1 vCPU-minutes.", "A calculation may also rest on runs that weren't added for it."]}}